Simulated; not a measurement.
{"formula": "BaNd2MnS5", "space_group": "I4/mcm", "property": "infrared spectrum", "method": {"name": "r²SCAN, from the harmonic vibrations at Γ and the Born charges, with those charges from Berry phases, and with the electronic permittivity in PBEsol+U (U = 3.9 eV on Mn)", "program": "our DFT code", "known_error": "In our tests of r²SCAN on 200 measured infrared and Raman lines of 41 crystals, half of the frequencies were within 1.6% and nine in ten within 7%, soft ones worst, but no intensity was compared with a measurement; none of those tests used our PAW files with 4f in the core or was on a magnet."}, "notes": ["By symmetry, the optical modes are 3A1g + 2B1g + 4B2g + 6Eg, seen in Raman spectra alone; 5A2u + 8Eu, seen in infrared spectra alone; and 2A1u + 3A2g + 3B1u + B2u, seen in neither.", "Only a few kinds of bond are examined in naming a mode's motion, so it may also stretch others.", "The lines are at their harmonic, transverse frequencies. Stability away from Γ wasn't calculated. Intensities are areas, averaged over directions and for a mole of the formula as it's written. A relative one has the largest as 100, and is null where symmetry forbids the line. Brackets give the direction of the field that is absorbed. Only the main shares of the kinetic energy are given.", "The remaining notes are on the crystal's structure and ground state.", "Nd is calculated as trivalent, with its 4f electrons held in the core, so their moment and levels are left out. Its PAW file is pslibrary's, regenerated with an added f projector that was set by agreement with VASP.", "r²SCAN can choose the wrong magnetic order, or give one to a crystal that really has none."], "caution": "Some of these results are doubtful; see the notes after them.", "structure": {"cell": {"a": 7.911, "c": 13.772}, "sites": [["Ba", "4a", 0, 0, 0.25], ["Nd", "8h", 0.1618, 0.6618, 0], ["Mn", "4b", 0, 0.5, 0.25], ["S", "4c", 0, 0, 0], ["S", "16l", 0.1509, 0.6509, 0.3668]], "relaxed_in": "r²SCAN", "starting_structure": "a measured one from the Crystallography Open Database"}, "values": {"infrared_active_lines": 13, "strongest_line_cm-1": 129, "its_intensity_km_per_mol": 1152, "total_intensity_km_per_mol": 4310, "highest_polar_longitudinal_frequency_cm-1": 406, "lines": [{"frequency_cm-1": 59, "symmetry": "A2g", "relative_intensity": null, "raman_active": false, "kinetic_energy": "Ba 91%"}, {"frequency_cm-1": 69, "symmetry": "Eg", "relative_intensity": null, "raman_active": true, "kinetic_energy": "Ba 68%, Nd 31%"}, {"frequency_cm-1": 71, "symmetry": "A2u (∥ c)", "relative_intensity": 11, "raman_active": false, "kinetic_energy": "Ba 77%"}, {"frequency_cm-1": 73, "symmetry": "Eg", "relative_intensity": null, "raman_active": true, "kinetic_energy": "Nd 44%, Ba 26%, Mn 23%"}, {"frequency_cm-1": 75, "symmetry": "B1g", "relative_intensity": null, "raman_active": true, "kinetic_energy": "Nd 98%"}, {"frequency_cm-1": 77, "symmetry": "Eu (⊥ c)", "relative_intensity": 0, "raman_active": false, "kinetic_energy": "Ba 73%, Nd 25%"}, {"frequency_cm-1": 88, "symmetry": "B1u", "relative_intensity": null, "raman_active": false, "kinetic_energy": "Nd 99%"}, {"frequency_cm-1": 92, "symmetry": "A1u", "relative_intensity": null, "raman_active": false, "kinetic_energy": "S 100%"}, {"frequency_cm-1": 95, "symmetry": "Eu (⊥ c)", "relative_intensity": 0, "raman_active": false, "kinetic_energy": "Nd 80%"}, {"frequency_cm-1": 116, "symmetry": "Eg", "relative_intensity": null, "raman_active": true, "kinetic_energy": "S 79%", "motion": "turns MnS₄ groups"}, {"frequency_cm-1": 120, "symmetry": "A2g", "relative_intensity": null, "raman_active": false, "kinetic_energy": "Nd 79%"}, {"frequency_cm-1": 120, "symmetry": "B2u", "relative_intensity": null, "raman_active": false, "kinetic_energy": "S 100%", "motion": "turns MnS₄ groups"}, {"frequency_cm-1": 126, "symmetry": "A1g", "relative_intensity": null, "raman_active": true, "kinetic_energy": "Nd 99%"}, {"frequency_cm-1": 128, "symmetry": "B2g", "relative_intensity": null, "raman_active": true, "kinetic_energy": "Nd 54%, Mn 30%, S 15%"}, {"frequency_cm-1": 129, "symmetry": "Eu (⊥ c)", "relative_intensity": 100, "raman_active": false, "kinetic_energy": "S 85%", "motion": "stretches Nd–S"}, {"frequency_cm-1": 132, "symmetry": "Eu (⊥ c)", "relative_intensity": 53, "raman_active": false, "kinetic_energy": "S 61%, Mn 20%, Nd 16%", "motion": "stretches Nd–S"}, {"frequency_cm-1": 138, "symmetry": "A2u (∥ c)", "relative_intensity": 17, "raman_active": false, "kinetic_energy": "S 94%", "motion": "stretches Nd–S"}, {"frequency_cm-1": 153, "symmetry": "B1g", "relative_intensity": null, "raman_active": true, "kinetic_energy": "S 98%", "motion": "bends MnS₄ groups"}, {"frequency_cm-1": 154, "symmetry": "Eg", "relative_intensity": null, "raman_active": true, "kinetic_energy": "S 59%, Mn 25%", "motion": "shifts MnS₄ groups"}, {"frequency_cm-1": 156, "symmetry": "A2u (∥ c)", "relative_intensity": 50, "raman_active": false, "kinetic_energy": "S 77%, Nd 16%"}, {"frequency_cm-1": 158, "symmetry": "B1u", "relative_intensity": null, "raman_active": false, "kinetic_energy": "S 100%", "motion": "bends MnS₄ groups"}, {"frequency_cm-1": 159, "symmetry": "Eu (⊥ c)", "relative_intensity": 0, "raman_active": false, "kinetic_energy": "Mn 40%, S 36%, Nd 22%"}, {"frequency_cm-1": 159, "symmetry": "A2g", "relative_intensity": null, "raman_active": false, "kinetic_energy": "S 87%", "motion": "turns MnS₄ groups"}, {"frequency_cm-1": 173, "symmetry": "Eg", "relative_intensity": null, "raman_active": true, "kinetic_energy": "S 71%, Mn 20%", "motion": "bends MnS₄ groups"}, {"frequency_cm-1": 193, "symmetry": "B2g", "relative_intensity": null, "raman_active": true, "kinetic_energy": "S 50%, Nd 32%, Mn 18%", "motion": "shifts MnS₄ groups"}, {"frequency_cm-1": 201, "symmetry": "A2u (∥ c)", "relative_intensity": 0, "raman_active": false, "kinetic_energy": "Mn 55%, Nd 26%, S 18%"}, {"frequency_cm-1": 211, "symmetry": "Eu (⊥ c)", "relative_intensity": 45, "raman_active": false, "kinetic_energy": "S 95%", "motion": "stretches Nd–S"}, {"frequency_cm-1": 212, "symmetry": "A1g", "relative_intensity": null, "raman_active": true, "kinetic_energy": "S 100%", "motion": "bends MnS₄ groups"}, {"frequency_cm-1": 216, "symmetry": "A1u", "relative_intensity": null, "raman_active": false, "kinetic_energy": "S 100%", "motion": "bends MnS₄ groups"}, {"frequency_cm-1": 216, "symmetry": "B2g", "relative_intensity": null, "raman_active": true, "kinetic_energy": "S 56%, Mn 31%", "motion": "bends MnS₄ groups"}, {"frequency_cm-1": 250, "symmetry": "Eu (⊥ c)", "relative_intensity": 0, "raman_active": false, "kinetic_energy": "S 98%", "motion": "stretches Nd–S"}, {"frequency_cm-1": 338, "symmetry": "Eg", "relative_intensity": null, "raman_active": true, "kinetic_energy": "S 82%, Mn 18%", "motion": "stretches Mn–S antisymmetrically"}, {"frequency_cm-1": 361, "symmetry": "B1u", "relative_intensity": null, "raman_active": false, "kinetic_energy": "S 99%", "motion": "stretches Mn–S symmetrically"}, {"frequency_cm-1": 365, "symmetry": "Eu (⊥ c)", "relative_intensity": 44, "raman_active": false, "kinetic_energy": "S 86%", "motion": "stretches Mn–S antisymmetrically"}, {"frequency_cm-1": 371, "symmetry": "A1g", "relative_intensity": null, "raman_active": true, "kinetic_energy": "S 99%", "motion": "stretches Mn–S symmetrically"}, {"frequency_cm-1": 374, "symmetry": "A2u (∥ c)", "relative_intensity": 52, "raman_active": false, "kinetic_energy": "S 75%, Mn 25%", "motion": "stretches Mn–S antisymmetrically"}, {"frequency_cm-1": 388, "symmetry": "B2g", "relative_intensity": null, "raman_active": true, "kinetic_energy": "S 79%, Mn 21%", "motion": "stretches Mn–S antisymmetrically"}]}, "ground_state": {"method": "r²SCAN", "program": "our DFT code", "energy_above_hull_meV_per_atom": 8, "magnetic_order_without_4f_moments": "antiferromagnetic"}, "notes_on_the_results": {"notes": ["HSE06 gave no electronic permittivity. The response to a field didn't converge with the k-points of our usual mesh, and no finer one was run. So PBEsol stood in for HSE06, with a U of 3.9 eV on Mn. In our tests PBEsol+U's value was 8 to 34% above HSE06's in seven magnets, and 81% in one with a narrow gap, so it doesn't compare well with another crystal's in HSE06.", "The Born charges, as means over directions and each element's atoms, are 2.87 for Ba, 4.12 for Nd, 1.89 for Mn and −2.60 for S. A line's dipole needn't follow from the mean Born charges, since their principal values run from 1.35 to 2.97 for Mn and from −3.29 to −1.88 for S.", "The remaining notes are on the crystal's structure and ground state.", "Without a U, the gap in r²SCAN of a compound with moments on an open d shell can be several times too narrow."]}, "run_times": {"this_property": ["Our DFT code, r²SCAN finite-difference Γ-point phonons with their ground state (18 atoms, 32 k-points, spin-polarised): 6.7 min on 16 vCPUs (AMD EPYC).", "Our DFT code, r²SCAN single point with Berry-phase polarisation (18 atoms, 4×4×4 k-mesh, spin-polarised): 52 s on 4 vCPUs (AMD EPYC).", "Our DFT code, r²SCAN single point with Berry-phase polarisation, 13 runs (18 atoms, 4×4×4 k-mesh, spin-polarised): 21 to 52 s each on 16 vCPUs (AMD EPYC), summing to 7.6 min.", "Our DFT code, HSE06 single point (18 atoms, 16 k-points, spin-polarised): 3.0 min on 16 vCPUs (AMD EPYC).", "Our DFT code, HSE06 DFPT permittivity and Born charges with their ground state (18 atoms, 16 k-points, spin-polarised): 28 min on 32 vCPUs (AMD EPYC).", "Our DFT code, PBEsol+U single point, 2 runs (18 atoms, spin-polarised): 15 s (3×3×3 k-mesh) and 61 s (5×5×5 k-mesh) on 4 vCPUs (AMD EPYC).", "Our DFT code, PBEsol+U single point with band energies, 3 runs (18 atoms, 5×5×5 k-mesh, spin-polarised): from 28 s (bands at 21 k-points) to 36 s (bands at 41 k-points) on 16 vCPUs (AMD EPYC), summing to 97 s.", "Our DFT code, PBEsol+U DFPT permittivity and Born charges with their ground state (18 atoms, 75 k-points, 144-point k-mesh for the field's response in a reduced basis, spin-polarised): 7.5 min on 16 vCPUs (AMD EPYC).", "Together these used 22 vCPU-hours."]}}